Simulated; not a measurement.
{"formula": "CaS", "space_group": "Fm-3m", "property": "a structure, formation energy and energy above competing phases from up to four learned potentials", "method": {"name": "a look by learned potentials, starting from the crystal as relaxed in r²SCAN", "program": "UPET 0.3.1; MACE 0.3.16; ASE 3.30", "run_in": "the learned potential PET-MAD", "as_run": ["Learned potentials relaxed the crystal again, with its symmetry kept, so the structure and all values here come from their relaxations and not from DFT's. They give no moments and no gap. This is PET-MAD's structure."], "in_general": "Up to four learned potentials, and not DFT, relax the crystal, its elements and its likeliest competing phases: PET-MAD 1.6 and PET-OMATPES, which learned r²SCAN, and PET-OMat and MACE-MPA-0, which learned PBE. The first that suits it gives the values. None has dispersion or tells magnetic orders apart. For nine in ten dense, nonmagnetic crystals, volume was within 1% of r²SCAN's, and energy above competing phases within 25 meV per atom. ASE relaxes each structure, and our own scripts compare their energies. A gas is taken as a solid, with a fixed correction to r²SCAN's gas in the potentials that learned that functional."}, "notes": ["potential | learned from | space group | volume (Å³ per atom) | formation energy (eV per atom) | height above the lowest mixture (meV per atom)", "Fixed settings of the potentials' relaxations of a crystal and its competing phases, unless a run says otherwise: BFGS moves the atoms and the cell together, in steps of up to 0.15 Å, until the forces are under 0.003 eV/Å or ten energies in a row lie within 0.04 meV per atom. It stops after 300 steps, or fewer in a cell of over 20 atoms, and has then settled only if its energy moved by under 2 meV per atom in the last fifth of those steps."], "values": {"volume_in_a_learned_potential_at_its_own_relaxed_structure_in_Å³_per_atom": 23.22, "formation_energy_in_a_learned_potential_at_its_own_relaxed_structures_in_eV_per_atom": -2.459, "energy_above_competing_phases_in_a_learned_potential_at_its_own_relaxed_structures_in_meV_per_atom": -409}, "structure": {"cell": {"a": 5.696}, "sites": [["Ca", "4a", 0, 0, 0], ["S", "4b", 0.5, 0.5, 0.5]], "relaxed_in": "r²SCAN", "starting_structure": "a measured one from the Crystallography Open Database"}, "notes_on_the_results": {"notes": ["Learned potentials relaxed the crystal again, with its symmetry kept, so the structure and all values here come from their relaxations and not from DFT's. They give no moments and no gap. This is PET-MAD's structure.", "Relaxed CaS: space group Fm-3m, 2 atoms in the primitive cell, 23.22 Å³ per atom, 2.58 g/cm³", "{\"group\": \"Fm-3m\", \"cell\": {\"a\": 5.706}, \"sites\": [[\"Ca\", \"4a\", 0, 0, 0], [\"S\", \"4b\", 0.5, 0.5, 0.5]]}", "Neighbours: Ca has 6 S at 2.85 Å [CaS₆ octahedron]. S has 6 Ca at 2.85 Å.", "PET-MAD | r²SCAN | Fm-3m | 23.22 | −2.459 | −409", "PET-OMATPES | r²SCAN | Fm-3m | 23.22 | −2.436 | −393", "PET-OMat | PBE | Fm-3m | 23.34 | −2.147 | −360", "MACE-MPA-0 | PBE | Fm-3m | 23.44 | −2.154 | −365", "Each potential's energies are on its own scale. It relaxed the elements too, and the listed phases that were likeliest to compete: 3 compounds of other formulas. In PET-MAD the energy above these competing phases is −409 meV per atom, which is the height above the mixture.", "In each potential, the lowest mixture is 79% Ca₆S₅ (from Alexandria, space group C2/m) and 21% CaS₂ (structure by analogy, space group I4/mcm), by atoms.", "Relaxing the crystal took 2 steps in PET-MAD, 0 steps in PET-OMATPES (from PET-MAD's result), 2 steps in PET-OMat and 2 steps in MACE-MPA-0."]}, "run_times": {"this_calculation": ["The learned potentials MACE-MPA-0, PET-MAD, PET-OMat and PET-OMATPES, relaxation in each, 8 runs: from 11 s (2 atoms) to 1.9 min (32 atoms) on 4 vCPUs (AMD EPYC), summing to 4.4 min."]}}